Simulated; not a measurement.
{"formula": "Mg2IrCu3", "space_group": "R-3m", "property": "optical response and colour of a metal", "method": {"name": "r²SCAN", "program": "dft", "known_error": "In our tests on 21 metals, its reflectance near 633 nm missed the measured one by 4 percentage points in the median, but by 19 to 28 in copper, TiN and AuAl₂, and in an earlier test by 38 in VN."}, "notes": ["The spectrum is that of independent particles, without local fields or spin–orbit coupling. The free electrons' damping isn't calculated, but taken as 0.1 eV. The transitions between bands are smeared by 0.1 eV, and their lifetimes, which would smooth peaks and dips, are left out.", "A reflectance is a flat surface's at normal incidence, and the colour is that of its mirror reflection in daylight. They and ε are means over polarisations. The film is free-standing and has that mean ε, and the sunlight is AM1.5G. The sphere is far smaller than the wavelength, and a value for a range is a mean over photon energy.", "r²SCAN puts the filled d bands of Cu too high, so any transitions from them begin too low, in a true metal by some tenths of an eV.", "The lowest plasmon is taken as the first energy at which ε₁ rises through zero with an ε₂ under 2, or under 5 if that zero is sharp. The strongest peak of energy loss can lie far higher. Over 8 eV ε₁ often grazes zero, so the plasmon can be many eV wide, and another zero could have counted. Its energy hasn't been tested against measurement."], "values": {"unscreened_plasma_energy_of_free_electrons_eV": 4.69, "least_unscreened_plasma_energy_over_polarisations_eV": 4.37, "polarisation_of_plasmon_and_onset": "none, as they are those of the mean ε", "lowest_plasmon_eV": 12.1, "interband_onset_eV": null, "reflectance_percent": {"450 nm": 62, "550 nm": 62, "633 nm": 61, "650 nm": 60}, "permittivity_at_633_nm": {"ε1": -3.8, "ε2": 25}, "interband_ε2": {"0.5 eV": 48, "0.75 eV": 43, "1 eV": 29, "1.25 eV": 31, "1.5 eV": 25, "2 eV": 25, "3 eV": 9.0, "5 eV": 6.8}, "plasmonic_quality_−ε1/ε2_at_633_nm": 0.15, "colour_CIELAB": {"L*": 83, "a*": -1, "b*": 0, "C*": 1}, "sunlight_absorbed_by_an_opaque_piece_percent": 37, "daylight_through_a_10_nm_film_percent": 20, "width_of_hyperbolic_range_eV": 0.0, "absorption_of_a_small_sphere_in_water_um2_per_um3": {"400 to 700 nm": 17, "700 to 1350 nm": 5.0}, "mean_interband_ε2_from_800_to_2500_nm": 35}, "structure": {"cell": {"a": 4.82, "c": 12.933}, "sites": [["Mg", "6c", 0, 0, 0.372], ["Ir", "3a", 0, 0, 0], ["Cu", "9d", 0.5, 0, 0.5]], "relaxed_in": "r²SCAN", "starting_structure": "a calculated one from the Alexandria database"}, "ground_state": {"method": "r²SCAN", "program": "dft", "energy_above_hull_meV_per_atom": 0, "magnetic_order": "none"}, "notes_on_the_results": {"notes": ["The free electrons' plasma energy is 4.69 eV (4.8 across c and 4.4 along c). With the transitions between bands, the lowest plasmon lies at 12.10 eV, where the mean ε₁ rises through zero and ε₂, with the free electrons' part, is 1.6.", "Up to 8 eV, the mean ε₂ of the transitions between bands has a local peak of 49 at 0.6 eV. It is already over 1 at 0.3 eV, the lowest energy that is looked at, so no onset is given. A clear window, in which it stays under 1 just above the plasmon, is looked for only where the plasmon lies under 5 eV.", "At 633 nm, by axis, ε is −6.6 + 24i across c and 1.6 + 29i along c. Depending on the polarisation, it reflects 62% across c and 58% along c, a contrast of 4 points.", "The absorption of a small sphere of it in water has no strong, clear peak between 0.5 and 5 eV, but rises to 78 μm² per μm³ by 5 eV. The sphere's plasmon needs ε₁ near −3.5 and a small ε₂.", "From 1.37 eV to 1.99 eV, ε₁ is negative for one polarisation and positive for another, and that is the widest of several such stretches. But to count as hyperbolic it has to be larger in size than ε₂ in both, and no such range is 0.05 eV wide. Within that stretch it comes nearest at 1.60 eV, where ε is −6.6 + 26i across c and 5.0 + 23i along c."]}, "run_times": {"this_property": ["r²SCAN single point with independent-particle optics (6 atoms, 9×9×9 k-mesh, 33 empty bands): 10 min on 4 vCPUs (AMD EPYC)."]}}